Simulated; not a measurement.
{"film": "amorphous Ta₂O₅", "guest": "Ti", "charge": "+4", "method": "Plane-wave PAW DFT in our DFT code, at Γ, in fixed periodic cells with one added atom of the guest. Many starts were proposed by a learned potential, and r²SCAN found every structure here, with a cutoff of 330 eV, coarse grids and a held total spin. Energies are single points at those structures, with a free spin and the program's search for lower electronic states, in r²SCAN, r²SCAN+rVV10 and PBEsol at 570 eV, and in HSE06 and DD-PBE0 at 510 eV. (The cutoffs are smooth, and the program's warnings quote their upper ends, 10% higher.) Another method may prefer another site, spin or path than r²SCAN's. DD-PBE0 is PBE0 with 1/ε∞ of exact exchange, here 0.23. A full shell with a wide gap was tested for a magnetic state only in r²SCAN. There is no spin–orbit coupling, and no thermal or zero-point term. A cell's highest filled and lowest empty Kohn–Sham levels are given where they lie at the guest, shifted for its images, which can put them outside the gap.", "cells": "The film is modelled by 6 periodic cells, with no surface, which were chosen from 8 for a low energy and a wide gap. First the learned potential PET-MAD-S 1.6 quenched them from the melt at a median rate of about 70 K/ps, with springs to keep hot anions from pairing. r²SCAN, in an earlier build of our DFT code, then aged each by keeping whichever of over 100 local disturbances lowered it, and r²SCAN+rVV10 relaxed it to zero stress. This record uses 3 of them.", "check_against_measurements": "This film and charge haven't been checked. In the method's main check, which it missed, singly charged ions' barriers in SiO₂ and As₂Se₃ were about a quarter too low. Six looser comparisons were from 56% too low to 31% too high, and four disputed or doubtful measurements were missed by factors of 2 to 9.", "known_errors": "Cells' barriers scatter by a median 21% of their mean. A missed chain leaves a barrier too high, and a missed site too low. Searched twice as hard from another seed, 11 barriers under 2.8 eV moved by a mean of 7% (37% at worst). Higher ones are usually too high: 11 moved by a mean of 12% (39% at worst), mostly downwards. The RPA, at r²SCAN's structures, differed from 113 full shells' barriers by a mean of 4%, and VASP's r²SCAN from 14 barriers by 1%. In cells four times as large, 9 barriers at charge +1 moved by a mean of 1.4%, and 3 other saddles weren't found again. Real films have rarer and deeper traps, and other defects, than a few small cells do.", "film_alone": {"atoms_in_a_cell": {"O": 75, "Ta": 30}, "density_g_per_cm3": 7.82, "r²SCAN_permittivity_at_Γ_as_a_median_of_three_cells": {"static": 22.33, "optical": 4.35}, "gap_at_Γ_eV": {"r²SCAN": 3.74, "r²SCAN+rVV10": 3.73, "PBEsol": 3.27, "HSE06": 4.81, "DD-PBE0": 5.39}}, "definitions": "A cell's barrier is the highest top on the lowest chain of hops found that takes the guest from its lowest site to a site at least 10 Å away, and counts from the lowest site. The search, in r²SCAN, pulled the guest from the low sites in many directions, ran elastic bands between some of them, converged the saddles that mattered, and relaxed to both sides of each. The other methods were run only at the first site and r²SCAN's one or two highest tops, so they can miss their own highest. It's that atom's own barrier, with no field and no other defect. The charge is the whole cell's, and the barrier has no correction for its images. The film's strain energy is that of its atoms as they stand, with the guest taken away, over the untouched film. Its lasting change compares the last site with the first, each emptied and relaxed. Two of the film's atoms count as bonded up to 0.33 Å over their covalent radii's sum, unless both are Si, Ge, B or P and they share two or more N, O or C neighbours. A bond is listed as broken or made only if their distance also changes by over 0.5 Å, and a metal's contacts with metals, Si or Ge aren't listed.", "this_charge's_mean_energy_over_the_stablest_at_mid-gap_eV": {"r²SCAN": 0.0, "HSE06": 0.0}, "mean_barrier_eV": {"r²SCAN": 2.96, "r²SCAN+rVV10": 2.94, "PBEsol": 2.87, "HSE06": 3.17, "DD-PBE0": 3.13}, "methods_spread_percent_of_r²SCAN's": 10, "methods_agree_on_the_cells'_order": true, "rates": {"about": "log₁₀ of the rate a second of such a move, from each method's mean barrier, with an assumed prefactor of 10¹³ a second, no field, and the film and the charge unchanged. An error of 0.2 eV is 1.5 powers of ten at 400 °C.", "100 °C": {"r²SCAN": -27.0, "r²SCAN+rVV10": -26.7, "PBEsol": -25.8, "HSE06": -29.8, "DD-PBE0": -29.3, "r²SCAN's_slowest_and_fastest_cells": [-30.9, -20.2]}, "400 °C": {"r²SCAN": -9.2, "r²SCAN+rVV10": -9.0, "PBEsol": -8.5, "HSE06": -10.7, "DD-PBE0": -10.4, "r²SCAN's_slowest_and_fastest_cells": [-11.3, -5.4]}}, "by_cell": {"cell 1": {"search": "199 pulls and 13 bands met 119 sites and 23 converged saddles, in 8,190 force calls, of which the last 4,218 gained little or nothing.", "barrier_eV": {"r²SCAN": 2.46, "r²SCAN+rVV10": 2.45, "PBEsol": 2.52, "HSE06": 2.68, "DD-PBE0": 2.65, "RPA on r²SCAN's orbitals, at Γ only, with a screening cutoff of 400 eV": 2.34}, "r²SCAN": {"lowest_site": {"film's_bonds_changed": {"broken": {"Ta–O": 2}, "made": {"Ta–O": 3}}, "neighbours_Å": "O 1.83, O 1.84, O 1.86, O 1.88, O 2.12", "guest's_Bader_charge_e": 2.32, "cell's_moment_μB": 0, "lowest_empty_level": {"over_the_film's_valence_edge_eV": 3.0, "share_on_the_guest": 0.46}, "film's_strain_energy_eV": 7.42, "atoms_within_3.6_Å_of_the_guest_xyz": "O -0.34 -1.80 -0.01; O 1.50 0.45 0.98; O -1.24 0.76 1.15; O -0.78 1.14 -1.27; O 1.52 0.18 -1.46; O -0.67 -1.14 -2.62; O 0.09 2.99 0.44; Ta -1.83 2.45 -0.05; Ta 0.20 0.74 -2.99; Ta 3.05 0.53 -0.30; Ta -1.42 -2.47 -1.62; O 0.40 -0.13 3.26; Ta -1.41 0.30 3.15"}, "highest_top": {"distance_from_the_lowest_site_Å": 8.2, "film's_bonds_changed_since_then": {"broken": {"Ta–O": 5}, "made": {"Ta–O": 3}}, "neighbours_Å": "O 1.74, O 1.83, O 2.08, O 2.27, O 2.31, O 2.58", "guest's_Bader_charge_e": 2.28, "cell's_moment_μB": 0, "lowest_empty_level": {"over_the_film's_valence_edge_eV": 2.35, "share_on_the_guest": 0.74}, "film's_strain_energy_eV": 9.24, "atoms_within_3.6_Å_of_the_guest_xyz": "O -1.57 -0.74 0.14; O -0.07 -0.41 -1.78; O 1.86 0.65 -0.66; O 0.40 -0.38 2.20; O 0.77 -2.14 0.41; O -0.85 2.40 -0.45; Ta -2.06 -1.12 -1.85; Ta 1.76 0.31 -2.53; Ta 1.79 -1.78 1.96; O -2.59 0.73 -1.83; O -1.16 1.75 2.57; O -1.17 -2.86 -1.51; O 3.14 -0.79 1.20; Ta -1.19 0.04 3.29; O 2.54 1.85 1.71"}, "hops": [{"top_eV": 1.78, "neighbours_at_the_top_Å": "O 1.82, O 1.83, O 1.85, O 2.08, O 2.15, O 2.61, O 2.68", "next_site_eV": 1.13, "neighbours_there_Å": "O 1.77, O 1.86, O 1.93, O 2.06, O 2.12, O 2.27", "guest_moves_Å": 3.0, "film's_largest_move_Å": 0.9, "lesser_sites_passed": 1}, {"top_eV": 1.72, "top_is": "the highest point of a pull or a band, as no saddle converged", "neighbours_at_the_top_Å": "O 1.81, O 1.86, O 1.87, O 2.01, O 2.49, O 2.57, O 2.82", "next_site_eV": 0.66, "neighbours_there_Å": "O 1.83, O 1.87, O 1.91, O 1.96, O 2.00", "guest_moves_Å": 3.0, "film's_largest_move_Å": 0.6, "lesser_sites_passed": 2}, {"top_eV": 2.46, "neighbours_at_the_top_Å": "O 1.74, O 1.83, O 2.08, O 2.27, O 2.31, O 2.58", "next_site_eV": 1.41, "neighbours_there_Å": "O 1.76, O 1.88, O 1.95, O 2.06, O 2.22, O 2.25", "guest_moves_Å": 3.9, "film's_largest_move_Å": 1.8, "lesser_sites_passed": 6}, {"top_eV": 2.02, "neighbours_at_the_top_Å": "O 1.83, O 1.94, O 1.95, O 1.99, O 2.10, O 2.39", "next_site_eV": 1.27, "neighbours_there_Å": "O 1.80, O 1.82, O 1.97, O 1.99, O 2.04", "guest_moves_Å": 0.4, "film's_largest_move_Å": 1.5}, {"top_eV": 2.2, "neighbours_at_the_top_Å": "O 1.77, O 1.83, O 1.93, O 2.19, O 2.21", "next_site_eV": 0.97, "neighbours_there_Å": "O 1.76, O 1.83, O 1.87, O 1.90", "guest_moves_Å": 1.3, "film's_largest_move_Å": 0.7}, {"top_eV": 1.94, "neighbours_at_the_top_Å": "O 1.80, O 1.82, O 1.86, O 2.10, O 2.38, O 2.58", "next_site_eV": 0.31, "neighbours_there_Å": "O 1.89, O 1.89, O 1.90, O 1.98, O 2.12, O 2.23", "guest_moves_Å": 2.7, "film's_largest_move_Å": 0.9, "lesser_sites_passed": 2}], "film's_bonds_changed_at_the_end": {"broken": {"Ta–O": 3}, "made": {"Ta–O": 2}}, "lasting_change_in_the_film_eV": 0.0}}, "cell 2": {"search": "10 paths that a learned potential proposed, 399 pulls and 12 bands met 250 sites and 65 converged saddles, in 20,056 force calls, of which the last 4,904 gained little or nothing. It had gone on from a lower site that was found after it first ended.", "barrier_eV": {"r²SCAN": 3.25, "r²SCAN+rVV10": 3.21, "PBEsol": 3.06, "HSE06": 3.51, "DD-PBE0": 3.46}, "r²SCAN": {"lowest_site": {"film's_bonds_changed": {"broken": {"Ta–O": 15}, "made": {"Ta–O": 12}}, "neighbours_Å": "O 1.77, O 1.89, O 1.96, O 2.04, O 2.10, O 2.74", "guest's_Bader_charge_e": 2.32, "cell's_moment_μB": 0, "lowest_empty_level": {"over_the_film's_valence_edge_eV": 2.93, "share_on_the_guest": 0.55}, "film's_strain_energy_eV": 7.98, "atoms_within_3.6_Å_of_the_guest_xyz": "O 0.35 -0.98 -1.43; O 1.73 0.17 0.74; O 0.45 1.85 -0.47; O -1.77 0.80 -0.61; O -1.54 -1.00 1.01; O -1.21 1.32 2.08; O 0.42 -2.83 1.04; Ta 2.44 1.87 0.28; Ta -1.34 2.79 -0.74; Ta -3.20 -0.58 -0.41; O 1.30 2.45 1.96; O -2.54 -1.77 -1.62; Ta 0.27 -1.05 -3.40"}, "highest_top": {"distance_from_the_lowest_site_Å": 5.3, "film's_bonds_changed_since_then": {"broken": {"Ta–O": 4}, "made": {"Ta–O": 7}}, "neighbours_Å": "O 1.87, O 1.94, O 1.97, O 2.09, O 2.15, O 2.18, O 2.74", "guest's_Bader_charge_e": 2.32, "cell's_moment_μB": 0, "lowest_empty_level": {"over_the_film's_valence_edge_eV": 2.32, "share_on_the_guest": 0.72}, "film's_strain_energy_eV": 8.91, "atoms_within_3.6_Å_of_the_guest_xyz": "O -1.28 1.21 0.62; O 1.50 0.89 0.86; O -1.04 0.46 -1.60; O -0.27 -0.57 1.99; O -0.39 -1.82 -1.07; O 1.48 0.58 -1.49; O -2.23 -1.52 0.51; Ta -2.38 -1.12 -1.39; Ta -1.73 0.95 2.44; Ta -0.54 2.11 -2.44; Ta 1.54 0.49 2.85; Ta 3.05 1.32 -0.41; O -0.02 2.08 2.68"}, "hops": [{"top_eV": 1.68, "top_is": "the highest point of a pull or a band, as no saddle converged", "neighbours_at_the_top_Å": "O 1.76, O 1.81, O 1.84, O 2.05", "next_site_eV": 0.03, "neighbours_there_Å": "O 1.76, O 1.89, O 1.97, O 2.06, O 2.06, O 2.63", "guest_moves_Å": 0.1, "film's_largest_move_Å": 0.7}, {"top_eV": 1.38, "neighbours_at_the_top_Å": "O 1.75, O 1.77, O 1.79, O 2.45, O 2.78", "next_site_eV": 0.62, "neighbours_there_Å": "O 1.76, O 1.77, O 1.84, O 1.92", "guest_moves_Å": 2.1, "film's_largest_move_Å": 0.6, "lesser_sites_passed": 1}, {"top_eV": 3.25, "neighbours_at_the_top_Å": "O 1.87, O 1.94, O 1.97, O 2.09, O 2.15, O 2.18, O 2.74", "next_site_eV": 2.13, "neighbours_there_Å": "O 1.70, O 1.88, O 2.02, O 2.06, O 2.17, O 2.84", "guest_moves_Å": 3.9, "film's_largest_move_Å": 1.5, "lesser_sites_passed": 4}, {"top_eV": 3.07, "neighbours_at_the_top_Å": "O 1.71, O 2.00, O 2.02, O 2.15, O 2.35, O 2.49, O 2.63", "next_site_eV": 2.25, "neighbours_there_Å": "O 1.75, O 1.93, O 1.97, O 2.00, O 2.07, O 2.59", "guest_moves_Å": 1.8, "film's_largest_move_Å": 0.9, "lesser_sites_passed": 2}, {"top_eV": 3.24, "neighbours_at_the_top_Å": "O 1.72, O 1.96, O 1.97, O 1.98, O 2.11, O 2.44", "next_site_eV": 1.65, "neighbours_there_Å": "O 1.76, O 1.81, O 1.92, O 1.92, O 2.12", "guest_moves_Å": 1.9, "film's_largest_move_Å": 1.0}, {"top_eV": 3.03, "neighbours_at_the_top_Å": "O 1.77, O 1.90, O 1.91, O 1.99, O 2.28, O 2.57", "next_site_eV": 1.79, "neighbours_there_Å": "O 1.88, O 1.94, O 2.01, O 2.01, O 2.12, O 2.12, O 2.31", "guest_moves_Å": 2.7, "film's_largest_move_Å": 1.9, "lesser_sites_passed": 5}], "film's_bonds_changed_at_the_end": {"broken": {"Ta–O": 4}, "made": {"Ta–O": 9}}, "lasting_change_in_the_film_eV": 0.57}}, "cell 3": {"search": "6 paths that a learned potential proposed, 412 pulls and 21 bands met 225 sites and 33 converged saddles, in 18,102 force calls, of which the last 4,990 gained little or nothing.", "barrier_eV": {"r²SCAN": 3.17, "r²SCAN+rVV10": 3.15, "PBEsol": 3.02, "HSE06": 3.33, "DD-PBE0": 3.29}, "r²SCAN": {"lowest_site": {"film's_bonds_changed": {"broken": {"Ta–O": 3}, "made": {"Ta–O": 2}}, "neighbours_Å": "O 1.82, O 1.88, O 1.88, O 2.00, O 2.03, O 2.33", "guest's_Bader_charge_e": 2.35, "cell's_moment_μB": 0, "film's_strain_energy_eV": 7.83, "atoms_within_3.6_Å_of_the_guest_xyz": "O 1.11 1.31 -0.62; O -0.27 0.81 1.67; O 1.56 -0.97 0.40; O -1.06 0.71 -1.54; O -0.54 -1.69 -0.98; O -1.86 -1.03 0.95; O 1.32 -0.63 -2.52; Ta 0.63 1.43 -2.49; Ta -1.53 -0.37 2.75; O -0.03 -1.78 2.72; Ta -2.47 -2.36 -0.29; O 2.38 0.81 2.35; Ta 0.43 -2.41 -2.45"}, "highest_top": {"distance_from_the_lowest_site_Å": 3.3, "film's_bonds_changed_since_then": {"broken": {"Ta–O": 4}, "made": {"Ta–O": 5}}, "neighbours_Å": "O 1.83, O 1.83, O 1.91, O 1.99, O 2.19, O 2.52", "guest's_Bader_charge_e": 2.29, "cell's_moment_μB": 0, "lowest_empty_level": {"over_the_film's_valence_edge_eV": 2.59, "share_on_the_guest": 0.66}, "film's_strain_energy_eV": 9.4, "atoms_within_3.6_Å_of_the_guest_xyz": "O -1.45 -1.12 0.02; O 1.28 -1.31 -0.05; O 0.61 1.80 -0.03; O 0.61 0.05 -1.90; O -1.73 1.27 -0.44; O -0.55 0.40 2.42; Ta 1.13 -1.83 -1.91; Ta -1.04 2.65 0.84; Ta 1.50 2.13 -1.88; Ta -1.28 -2.92 0.59; O -0.28 -3.08 -1.29; O 0.06 -2.87 1.79; O 2.01 1.30 2.51"}, "hops": [{"top_eV": 3.17, "neighbours_at_the_top_Å": "O 1.83, O 1.83, O 1.91, O 1.99, O 2.19, O 2.52", "next_site_eV": 1.36, "neighbours_there_Å": "O 1.83, O 1.84, O 1.93, O 1.96, O 2.09, O 2.79", "guest_moves_Å": 4.4, "film's_largest_move_Å": 1.5, "lesser_sites_passed": 2}, {"top_eV": 2.52, "neighbours_at_the_top_Å": "O 1.78, O 1.85, O 1.90, O 2.02, O 2.35, O 2.69", "next_site_eV": 1.05, "neighbours_there_Å": "O 1.80, O 1.84, O 1.96, O 2.02, O 2.07, O 2.52", "guest_moves_Å": 2.2, "film's_largest_move_Å": 1.6, "lesser_sites_passed": 1}, {"top_eV": 2.39, "neighbours_at_the_top_Å": "O 1.72, O 1.93, O 1.97, O 2.04, O 2.27, O 2.60, O 2.83", "next_site_eV": 1.67, "neighbours_there_Å": "O 1.79, O 1.93, O 1.96, O 2.03, O 2.05, O 2.21", "guest_moves_Å": 3.1, "film's_largest_move_Å": 1.3, "lesser_sites_passed": 5}, {"top_eV": 2.51, "neighbours_at_the_top_Å": "O 1.85, O 1.88, O 1.99, O 2.08, O 2.14, O 2.20, O 2.53", "next_site_eV": 1.7, "neighbours_there_Å": "O 1.78, O 1.85, O 1.96, O 2.12, O 2.19, O 2.29", "guest_moves_Å": 0.9, "film's_largest_move_Å": 1.9}, {"top_eV": 2.73, "neighbours_at_the_top_Å": "O 1.75, O 1.77, O 1.87, O 2.05, O 2.54, O 2.66", "next_site_eV": 0.64, "neighbours_there_Å": "O 1.80, O 1.84, O 1.90, O 1.93, O 2.02, O 2.81", "guest_moves_Å": 2.2, "film's_largest_move_Å": 1.2, "lesser_sites_passed": 1}, {"top_eV": 2.25, "neighbours_at_the_top_Å": "O 1.81, O 1.83, O 1.85, O 1.88, O 2.59", "next_site_eV": 0.73, "neighbours_there_Å": "O 1.80, O 1.90, O 1.91, O 1.92, O 1.97", "guest_moves_Å": 3.1, "film's_largest_move_Å": 1.4, "lesser_sites_passed": 1}], "film's_bonds_changed_at_the_end": {"broken": {"Ta–O": 6}, "made": {"Ta–O": 9}}, "lasting_change_in_the_film_eV": -0.02}}}, "run_times": ["further relaxations at one charge, in r²SCAN at the searches' cutoff, in our DFT code, 3 runs (106 atoms): 79 to 100 s each on one H100.", "a stretch of the search for hops, in r²SCAN at the searches' cutoff, in our DFT code, 8 runs (106 atoms): 290 to 832 s each on one H100.", "bands that could complete a lower chain, in r²SCAN at the searches' cutoff, in our DFT code, 4 runs (106 atoms): 20 to 49 s each on one H100.", "single points in r²SCAN, with the search for lower states, in our DFT code, 12 runs (105 to 106 atoms): 140 to 1,522 s each on 8 vCPUs (AMD EPYC 9755).", "single points in r²SCAN, then r²SCAN+rVV10, then PBEsol, with the search for lower states, in our DFT code, 7 runs (106 atoms): 172 to 266 s each on 8 vCPUs (AMD EPYC 9755).", "single points in HSE06, then DD-PBE0, with the search for lower states, in our DFT code, 7 runs (106 atoms): 17 to 23 s each on one H100.", "relaxations of the film with the guest taken out, in r²SCAN at the searches' cutoff, in our DFT code, 4 runs (105 atoms): 254 to 664 s each on 4 vCPUs (AMD EPYC 9755).", "single point with r²SCAN, then the RPA, in our DFT code, 2 runs (106 atoms): 46 s each on one H100.", "searches for saddles and their ends with a learned potential, and not DFT, 6 runs (106 atoms): 367 to 697 s each on one shared H100.", "saddles from proposed paths, in r²SCAN at the searches' cutoff, in our DFT code, 3 runs (106 atoms): 124 to 146 s each on one H100."]}